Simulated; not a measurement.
{"formula": "Sr2Fe2O5", "space_group": "Pbam", "property": "magnetic ordering temperature, exchange couplings and magnons", "method": {"name": "r²SCAN linear response, with a classical Monte Carlo", "program": "The DFT code and UppASD 6.0.2", "known_error": "On insulators it came within a fifth of the measured ordering temperature for 10 of 16 in our first test, but within a quarter for only 3 of 11 in a second, where it gave 0.5 to 5 times the measured one."}, "notes": ["The spins are turned slightly, with all the electrons free to relax, and the energy is mapped on E = −Σ J e·e over pairs of unit vectors, so a positive J favours parallel spins.", "The magnons are from linear spin-wave theory without anisotropy.", "The response is on a k-mesh of 54 points, with 372 empty bands and a smearing of 0.05 eV.", "The response leaves out the U with which the crystal was relaxed.", "The Curie–Weiss temperature is much rougher than an ordering temperature, and can have the wrong sign where couplings compete.", "A coupling's neighbours are the number of such pairs that an atom of its first site has, on average.", "With the same couplings, quantum spins S would have mean-field and Curie–Weiss temperatures (S + 1)/S times as large as these classical ones.", "For Cr, Mn, Fe and Ni, r²SCAN's couplings are about 1.1 to 1.7 times too strong (judging by Alaei et al., arXiv:2504.15764). Classical spins order too low, which partly hides that in the temperature.", "The remaining notes are on the crystal's structure and ground state.", "In our tests on oxides, the gap in r²SCAN with a U missed measured ones by 0.5 eV on average, and was about as often too wide as too narrow.", "r²SCAN+U can choose the wrong magnetic order, or give one to a crystal that really has none."], "values": {"neel_temperature_K": 782, "mean_field_temperature_K": 1160, "curie_weiss_temperature_K": -1150, "model_keeps_the_order": true, "magnon_bandwidth_meV": 132, "fastest_magnon_speed_km_per_s": 48, "slowest_magnon_speed_km_per_s": 39, "mean_spins_with_what_they_induce_μB": {"Fe": 4.59}, "chief_couplings": [{"pair": "Fe–Fe", "distance_Å": 3.77, "neighbours": 2, "spins": "opposed", "J_meV": -60.1}, {"pair": "Fe–Fe", "distance_Å": 3.85, "neighbours": 2, "spins": "opposed", "J_meV": -67.8}, {"pair": "Fe–Fe", "distance_Å": 4.02, "neighbours": 1, "spins": "opposed", "J_meV": -37.2}, {"pair": "Fe–Fe", "distance_Å": 4.02, "neighbours": 1, "spins": "opposed", "J_meV": -4.3}, {"pair": "Fe–Fe", "distance_Å": 5.39, "neighbours": 4, "spins": "parallel", "J_meV": -1.6}, {"pair": "Fe–Fe", "distance_Å": 5.51, "neighbours": 4, "spins": "parallel", "J_meV": 0.6}, {"pair": "Fe–Fe", "distance_Å": 5.51, "neighbours": 2, "spins": "parallel", "J_meV": -0.4}]}, "measured": ["Measured on Sr2Fe2O5 (brownmillerite, Ima2): Néel temperature 700 K (approximate).", "Measured on Sr2Fe2O5 (Ima2): Néel temperature 700 K."], "structure": {"cell": {"a": 5.613, "b": 11.023, "c": 3.774}, "sites": [["Sr", "4g", 0.2212, 0.1281, 0], ["Fe", "4h", 0.25, 0.8697, 0.5], ["O", "2b", 0, 0, 0.5], ["O", "4g", 0.1891, 0.4018, 0], ["O", "4h", 0.0397, 0.7363, 0.5]], "relaxed_in": "r²SCAN+U (U = 2.5 eV on Fe)", "starting_structure": "a guess, made by putting other elements into another crystal's structure, and relaxing or resizing it with learned potentials"}, "ground_state": {"method": "r²SCAN+U", "program": "dft", "energy_above_hull_meV_per_atom": 9, "magnetic_order": "antiferromagnetic"}, "notes_on_the_results": {"notes": ["In this calculation it is an insulator.", "All of one atom's couplings add up to: Fe +300 meV. In such a sum each counts as positive where it favours this order. The model fades them out between 7 and 14 Å, and each sum is of the faded ones, though the chief couplings are given whole. In the model, parallel spins lie 298 meV per spin above this order, with the structure held.", "In the model this order is stable against every small turn, so no spiral, canting or other order lies lower.", "The remaining notes are on the crystal's structure and ground state.", "The crystal lies 9 meV per atom above another structure of this formula, one from the Materials Project in space group Pbcm."]}, "run_times": {"this_property": ["r²SCAN single point (36 atoms, 36 k-points, spin-polarised, light settings): 10 s on 16 vCPUs (AMD EPYC).", "r²SCAN single point with exchange couplings (36 atoms, 54 k-points, spin-polarised): 21 min on 16 vCPUs (Intel Xeon).", "UppASD, classical Heisenberg Monte Carlo temperature scan with the model's ground state and spin waves (8 spins and 768 couplings per cell, supercells of some thousands of spins): 18 s on 16 vCPUs (AMD EPYC).", "Together these used 5.8 vCPU-hours."]}}